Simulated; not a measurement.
{"formula": "Au3Zn4Ga", "space_group": "P4/mmm", "property": "relaxed structure and formation energy", "method": {"name": "r²SCAN", "program": "dft", "known_error": "On alloys and other crystals with few anions or none in our tests, it missed measured formation enthalpies by 0.05 eV per atom and volumes by 1.5% on average. Its competing phases and elements may have used any of our builds. Put on one zero, their energies agreed within 0.13 meV per atom in nine of ten, but about one magnetic run in fifty ended in another state."}, "notes": ["A learned potential took the relaxation's first steps, and DFT finished it. No distortion of lower symmetry was looked for, except any that an order of spins or orbitals brings, so the crystal may be unstable against one.", "The values with spin–orbit coupling rest on a further run, with no atom moved. All the others leave it out.", "The hull is built from a list of measured and predicted phases of these elements, in the same method. Most of those were relaxed by a learned potential and then loosely by DFT, which in a few left the potential's cell as it was.", "In our tests the cohesive energies of 22 transition metals missed by 0.4 eV per atom on average, and a compound carries its elements' errors in proportion.", "The states at the Fermi level are averaged over about 0.1 eV.", "A label such as Au1 counts that element's sites, in the structure's order.", "The formation energy is relative to fcc Au, hcp Zn and α-Ga.", "Our list of phases has no other structure of this formula, so none was compared."], "values": {"formation_energy_eV_per_atom": -0.147, "energy_above_hull_meV_per_atom": 64, "cohesive_energy_eV_per_atom": 2.52, "band_gap_eV": 0.0, "states_at_fermi_level_per_eV_per_atom": 0.26, "unenhanced_sommerfeld_coefficient_mJ_per_K2_per_mol_of_atoms": 0.61, "density_g_per_cm3": 12.19, "volume_Å3_per_atom": 15.7, "magnetic_order": "none", "formation_energy_with_spin_orbit_eV_per_atom": -0.155, "band_gap_with_spin_orbit_eV": 0.0, "states_at_fermi_level_with_spin_orbit_per_eV_per_atom": 0.26, "dimensions_of_bonding": 3, "is_polar": false, "nearest_neighbours_Å": {"Au–Ga": 2.69, "Zn–Zn": 2.71, "Au–Zn": 2.73}, "neighbours": {"Au1": "8 Zn at 2.77 Å and 2 Au at 2.85 Å", "Au2": "1 Ga at 2.69 Å, 8 Zn (4 at 2.73 and 4 at 2.78 Å) and 1 Au at 2.85 Å", "Zn1": "8 Au (4 at 2.77 and 4 at 2.78 Å) and 2 Zn at 2.77 and 2.82 Å", "Zn2": "2 Zn at 2.71 and 2.77 Å, 4 Au at 2.73 Å and 4 Ga at 2.74 Å", "Ga": "2 Au at 2.69 Å and 8 Zn at 2.74 Å"}, "shortest_distances_of_other_pairs_Å": {"Ga–Ga": 3.37}, "lowest_mixture_of_other_formulas": [{"formula": "Au2Zn3", "space_group": "Cmcm", "share_of_atoms": 0.625, "formation_energy_eV_per_atom": -0.211, "structure_is_from": "Alexandria"}, {"formula": "AuZnGa", "space_group": "F-43m", "share_of_atoms": 0.375, "formation_energy_eV_per_atom": -0.212, "structure_is_from": "OQMD"}], "energy_above_that_mixture_meV_per_atom": 64}, "structure": {"cell": {"a": 3.367, "c": 11.075}, "sites": [["Au", "1a", 0, 0, 0], ["Au", "2g", 0, 0, 0.2573], ["Zn", "2h", 0.5, 0.5, 0.1271], ["Zn", "2h", 0.5, 0.5, 0.3776], ["Ga", "1b", 0, 0, 0.5]], "relaxed_in": "r²SCAN", "before_relaxation": {"source": "a calculated one from the Alexandria database", "space_group": "P4/mmm", "cell": {"a": 3.298, "c": 11.965}, "sites": [["Au", "1a", 0, 0, 0], ["Au", "2g", 0, 0, 0.2554], ["Zn", "2h", 0.5, 0.5, 0.1267], ["Zn", "2h", 0.5, 0.5, 0.3762], ["Ga", "1b", 0, 0, 0.5]]}}, "notes_on_the_results": {"notes": ["No lower state came from starting with parallel spins."]}, "run_times": {"relaxation_and_ground_state": ["The learned potential PET-MAD, first guess at the structure, which DFT may not use (8 atoms): 18 s on 4 vCPUs (AMD EPYC).", "r²SCAN single point, 5 runs (8 atoms): from 8 s (256 k-points, spin-polarised, light settings) to 15 s (726 k-points) on 4 vCPUs, summing to 51 s.", "r²SCAN relaxation (8 atoms, 288 k-points, 6 steps): 14 s on 4 vCPUs (Intel Xeon).", "r²SCAN relaxation (8 atoms, 726 k-points, 6 steps): 10 s on 16 vCPUs (AMD EPYC).", "r²SCAN single point with band energies (8 atoms, 384 k-points, bands at 164 k-points): 14 s on 4 vCPUs (Intel Xeon).", "r²SCAN single point with density of states (8 atoms, 144 k-points, 1,152-point k-mesh for the density of states): 22 s on 4 vCPUs (Intel Xeon).", "r²SCAN+SOC single point with density of states (8 atoms, 144 k-points, 1,152-point k-mesh for the density of states): 15 s on 16 vCPUs (AMD EPYC).", "Together these used 15 vCPU-minutes."]}}